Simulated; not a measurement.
{"formula": "KMgF3", "space_group": "Pm-3m", "property": "dielectric response", "method": {"name": "r²SCAN perturbation theory, at 0 K", "program": "dft", "known_error": "In our tests against measurements, in r²SCAN, electronic permittivities of main-group and closed-shell compounds were typically 4% too high (65 crystals), and static ones under 20 were 4% off (85, mostly measured at room temperature)."}, "notes": ["The indices and the reflectance, at normal incidence, hold well below the gap and above the vibrations, and the polarisability is by Clausius and Mossotti's relation.", "Tensors have x along a and y in the plane of a and b, and a Born tensor is that of the atom at its site's listed position, with a row for each direction of the field.", "The listed frequencies are harmonic, at Γ and transverse, with each degenerate set given once. Stability away from Γ wasn't calculated.", "The remaining notes are on the crystal's structure and ground state.", "The gap of a halide in r²SCAN is typically 25 to 35% too narrow, by our tests."], "structure": {"cell": {"a": 3.981}, "sites": [["K", "1a", 0, 0, 0], ["Mg", "1b", 0.5, 0.5, 0.5], ["F", "3c", 0, 0.5, 0.5]], "relaxed_in": "r²SCAN", "starting_structure": "a measured one from the Crystallography Open Database"}, "values": {"static_permittivity": 6.15, "electronic_permittivity": 2.03, "ionic_permittivity": 4.12, "refractive_index": 1.42, "principal_refractive_indices": [1.423, 1.423, 1.423], "birefringence": 0.0, "reflectance_below_the_gap": 0.031, "electronic_polarisability_Å3_per_formula_unit": 3.84, "static_permittivity_tensor": [[6.15, 0, 0], [0, 6.15, 0], [0, 0, 6.15]], "electronic_permittivity_tensor": [[2.03, 0, 0], [0, 2.03, 0], [0, 0, 2.03]], "born_charges_e": [{"site": "K", "mean": 1.17}, {"site": "Mg", "mean": 2.01}, {"site": "F", "mean": -1.06, "tensor": [[-1.26, 0, 0], [0, -0.96, 0], [0, 0, -0.96]]}], "infrared_active_frequencies_cm-1": [159, 294, 474], "permittivity_that_each_adds": [2.28, 1.26, 0.58], "other_optical_frequencies_cm-1": [195], "highest_polar_longitudinal_frequency_cm-1": 567}, "measured": ["The measured highest infrared-active phonon that isn't an LO mode is 457 cm⁻¹, at room temperature, by far-infrared reflectivity, on a single crystal (Dubrovin et al., arXiv:2110.13026, 2021).", "The measured static permittivity is 5.39, at room temperature, from far-infrared reflectivity, on a single crystal (arXiv:2110.13026, 2021).", "The measured refractive index is 1.404, on a powder (Swanson et al., NBS Monograph 25, Section 6, 1968).", "A measured frequency includes anharmonicity, which a harmonic one leaves out, and a mode that the measurement doesn't see can lie higher.", "A static permittivity can change greatly with temperature where a phonon is soft.", "An index that is measured with visible or near-infrared light lies above its long-wavelength limit, and the more so the nearer the light is to the gap.", "Measured: electronic permittivity 2.04 (cubic perovskite).", "Measured: electronic permittivity 1.85 (single crystal, infrared reflectivity at room temperature).", "Measured: highest zone-centre phonon 456.7 cm⁻¹ (single crystal, infrared reflectivity at room temperature).", "Measured: refractive index 1.404 (at 632.8 nm).", "Measured: static permittivity 5.39 (single crystal, infrared reflectivity at room temperature).", "Measured: static permittivity 5.98."], "ground_state": {"method": "r²SCAN", "program": "dft", "energy_above_hull_meV_per_atom": 0, "magnetic_order": "none"}, "notes_on_the_results": {"notes": ["Of the 4.12 that the ions add to the mean permittivity, 2.28 comes from the vibration at 159 cm⁻¹ (kinetic energy 67% K and 27% F), 1.26 from that at 294 cm⁻¹ (56% F and 43% Mg) and 0.58 from that at 474 cm⁻¹ (69% F and 31% Mg). The polar vibrations' mean frequency, weighted by what each adds and taken over inverse squares, is 196 cm⁻¹.", "The lowest optical vibration's kinetic energy is 67% K and 27% F, and the highest one's 69% F and 31% Mg.", "The structure's symmetry forbids piezoelectricity."]}, "run_times": {"this_property": ["r²SCAN DFPT Γ-point phonons, permittivity and Born charges with their ground state (5 atoms, 128 k-points, further k-points of its own for the field's response): 13 s on 4 vCPUs (AMD EPYC)."]}}